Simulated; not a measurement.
{"formula": "LaFe4Sb12", "space_group": "Im-3", "property": "the elastic constants, and the bulk, shear and Young's moduli", "method": {"name": "small strains, starting from the crystal as relaxed in BLYP", "program": "our DFT code", "run_in": "BLYP", "as_run": ["Our DFT code strained the relaxed crystal, in BLYP."], "in_general": "The cell is strained slightly along each independent direction, its atoms are relaxed, and the elastic constants are read from the stresses, in the ground state's own method and magnetic order. The moduli are Hill's means for a dense polycrystal at 0 K. They say how a perfect crystal gives at first, and nothing of when it yields or breaks. Our DFT code, VASP or ABINIT gives the forces and stresses, and our own scripts fit the constants to them. Outside our DFT code they also relax the atoms, and they correct VASP's stress for its cutoff."}, "notes": ["Our DFT code strained the relaxed crystal, in BLYP."], "values": {"bulk_modulus_in_GPa": 68, "shear_modulus_in_GPa": 48, "Young's_modulus_in_GPa": 117}, "structure": {"cell": {"a": 9.41}, "sites": [["La", "2a", 0, 0, 0], ["Fe", "8c", 0.25, 0.25, 0.25], ["Sb", "24g", 0, 0.1616, 0.3342]], "relaxed_in": "BLYP", "starting_structure": "a calculated one from the Materials Project"}, "notes_on_the_results": {"notes": ["Elastic constants in GPa (atoms relaxed under strains of about 2%): C₁₁ = 150, C₁₂ = 27.6, C₄₄ = 40.9.", "A polycrystal, by Hill's mean: bulk modulus 68.4 GPa, shear modulus 48.1 GPa, Young's modulus 117 GPa, Poisson's ratio 0.22."]}, "run_times": {"this_calculation": ["Our DFT code, BLYP relaxation in a fixed cell for the elastic constants, 3 runs (17 atoms, 9×9×9 k-mesh, spin-polarised): from 2.4 min (3 steps) to 30 min (5 steps) on 16 vCPUs, summing to 46 min."]}}